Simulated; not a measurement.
{"formula": "Mn4Ga2CN", "space_group": "P-3m1", "property": "plasma frequency and Fermi velocity", "method": {"name": "r²SCAN", "program": "The DFT code and BoltzTraP2 26.3.1", "known_error": "In our tests on 28 metals, its plasma frequencies missed the measured ones by 13% in the median and were mostly too high, most of all in the magnets Fe and FeSn, at 1.7 and 2.6 times the measured."}, "notes": ["BoltzTraP2 interpolated the bands from 2114 irreducible k-points. The sums over the Fermi surface are at 300 K, without spin–orbit coupling. The plasma frequency is Drude's, unscreened. All electrons are taken to have one mean free path λ, which isn't calculated. Correlations that make electrons heavier are left out.", "These are the figures of the magnetic order that is given, and can change much with that order.", "The remaining notes are on the crystal's structure and ground state.", "r²SCAN can give a metal moments that are too large, or that the real one lacks, and can choose the wrong order.", "r²SCAN's large moments on Mn made several metals' volumes over 5% too large in our tests."], "structure": {"cell": {"a": 2.954, "c": 12.454}, "sites": [["Mn", "2d", "1/3", "2/3", 0.0839], ["Mn", "2d", "1/3", "2/3", 0.4125], ["Ga", "2d", "1/3", "2/3", 0.7523], ["C", "1a", 0, 0, 0], ["N", "1b", 0, 0, 0.5]], "relaxed_in": "r²SCAN", "starting_structure": "a calculated one from the Open Quantum Materials Database"}, "values": {"plasma_frequency_eV": 2.79, "rms_fermi_velocity_1e5_m_per_s": 3.88, "resistivity_times_mean_free_path_1e-16_ohm_m2": 27.0, "lowest_plasma_frequency_eV": 0.96, "highest_plasma_frequency_eV": 3.35, "resistivity_times_mean_free_path_along_best_axis_1e-16_ohm_m2": 19.1, "resistivity_times_mean_free_path_along_worst_axis_1e-16_ohm_m2": 158}, "ground_state": {"method": "r²SCAN", "program": "dft", "energy_above_hull_meV_per_atom": 41, "magnetic_order": "antiferromagnetic"}, "notes_on_the_results": {"notes": ["The plasma frequency is 3.35 eV in the ab plane and 0.96 along c, with a root mean square of 2.79. On their own k-mesh, these sums have 0.23 states per eV and atom at the Fermi level.", "The resistivity times λ is 19.1 × 10⁻¹⁶ Ω m² in the ab plane and 158 along c, with a harmonic mean of 27.0."]}, "run_times": {"this_property": ["r²SCAN single point with band energies, 13 runs (16 atoms, 578 k-points, spin-polarised): from 17 s (bands at 60 k-points) to 65 s (bands at 320 k-points) on 16 vCPUs (AMD EPYC), summing to 8.9 min.", "BoltzTraP2, band interpolation and Boltzmann transport, 5 runs (16 atoms): from 6 s (14 bands, 60 irreducible k-points) to 33 s (16 bands, 2,114 irreducible k-points) on 4 vCPUs (AMD EPYC), summing to 67 s.", "Together these used 2.4 vCPU-hours."]}}